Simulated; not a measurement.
{"formula": "MgGa12", "space_group": "Im-3", "property": "relaxed structure and formation energy", "method": {"name": "r²SCAN", "program": "dft", "known_error": "On alloys and other crystals with few anions or none in our tests, it missed measured formation enthalpies by 0.05 eV per atom and volumes by 1.5% on average. Its competing phases and elements may have used any of our builds. Put on one zero, their energies agreed within 0.13 meV per atom in nine of ten, but about one magnetic run in fifty ended in another state."}, "notes": ["A learned potential took the relaxation's first steps, and DFT finished it. No distortion of lower symmetry was looked for, except any that an order of spins or orbitals brings, so the crystal may be unstable against one.", "The hull is built from a list of measured and predicted phases of these elements, in the same method. Most of those were relaxed by a learned potential and then loosely by DFT, which in a few left the potential's cell as it was.", "The states at the Fermi level are averaged over about 0.1 eV.", "The formation energy is relative to hcp Mg and α-Ga.", "Our list of phases has no other structure of this formula, so none was compared."], "values": {"formation_energy_eV_per_atom": 0.07, "energy_above_hull_meV_per_atom": 107, "cohesive_energy_eV_per_atom": 2.68, "band_gap_eV": 0.0, "states_at_fermi_level_per_eV_per_atom": 0.3, "unenhanced_sommerfeld_coefficient_mJ_per_K2_per_mol_of_atoms": 0.71, "density_g_per_cm3": 6.07, "volume_Å3_per_atom": 18.12, "magnetic_order": "none", "dimensions_of_bonding": 3, "is_polar": false, "nearest_neighbours_Å": {"Ga–Ga": 2.76, "Mg–Ga": 2.87}, "neighbours": {"Mg": "12 Ga at 2.87 Å [icosahedron]", "Ga": "10 Ga at 2.76 to 3.13 Å and 1 Mg at 2.87 Å"}, "lowest_mixture_of_other_formulas": [{"formula": "Ga", "share_of_atoms": 0.731}, {"formula": "Mg2Ga5", "space_group": "I4/mmm", "share_of_atoms": 0.269, "formation_energy_eV_per_atom": -0.137, "structure_is_from": "the Materials Project"}], "energy_above_that_mixture_meV_per_atom": 107}, "structure": {"cell": {"a": 7.781}, "sites": [["Mg", "2a", 0, 0, 0], ["Ga", "24g", 0, 0.2014, 0.3091]], "relaxed_in": "r²SCAN", "before_relaxation": {"source": "a calculated one, made by putting other elements into a structure from the Materials Project or the Crystallography Open Database and relaxing it with the learned potential PET-OMat", "space_group": "Im-3", "cell": {"a": 7.934}, "sites": [["Mg", "2a", 0, 0, 0], ["Ga", "24g", 0, 0.1854, 0.3195]]}}, "notes_on_the_results": {"notes": ["No moments survive from a start with parallel spins."]}, "run_times": {"relaxation_and_ground_state": ["The learned potential PET-MAD, first guess at the structure, which DFT may not use (13 atoms): 13 s on 4 vCPUs (AMD EPYC).", "r²SCAN single point, 4 runs (13 atoms): from 8 s (6×6×6 k-mesh, light settings) to 13 s (8×8×8 k-mesh) on 4 vCPUs (AMD EPYC), summing to 42 s.", "r²SCAN relaxation (13 atoms, 6×6×6 k-mesh, 8 steps): 10 s on 16 vCPUs (AMD EPYC).", "r²SCAN single point with band energies (13 atoms, 6×6×6 k-mesh, bands at 57 k-points): 7 s on 16 vCPUs (AMD EPYC).", "Together these used 8.2 vCPU-minutes."]}}